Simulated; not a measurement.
{"fragment": "SiHI2", "formula": "SiHI2", "covered_by": "acac*, 4 in the cell, or 2.6 a nm²", "abbreviations": {"acac": "acetylacetonate, C5H7O2"}, "face": "CoSi(100)", "about": "Part of a network of reactions for the thermal atomic layer deposition of CoSi on itself. The slab was cut from the crystal at rev-vdW-DF2's lattice (a = 4.419 Å), and is 7.5 Å thick, with its lowest 50% of atoms held and Co and Si outermost. In rev-vdW-DF2 it had the lowest surface energy, by only 1 to 3%, of 29 endings of 6 low-index faces that aren't polar, each in its smallest cell, at chemical potentials midway between those of the film's equilibria with its two neighbouring solids. In rev-vdW-DF2's tests of this slab with Cl, CO and an adatom, a finer k-mesh than the energies' moved an energy of adsorption by up to 0.008 eV (0.5%), a wider cell (where the site was the same) by 0.005 eV (0.3%), and more held layers by 0.01 eV (0.7%), where the percentages are of those energies' mean size. The clean slab has no moment in rev-vdW-DF2, but r²SCAN+rVV10 has a magnetic state that is 20 meV an atom lower, which isn't used.", "method": "Plane-wave PAW DFT in our DFT code. rev-vdW-DF2 made the structures and vibrations, from starts that learned potentials proposed, and r²SCAN+rVV10, optB88-vdW and RPBE are single points on those structures. optB88-vdW is close kin to rev-vdW-DF2, so their agreement shows little. RPBE has no dispersion, so it binds large fragments too weakly, to the slab and to each other. A star marks what is adsorbed. Energies are electronic, with no zero-point energy unless they say so. PET-MAD ran with D3 dispersion. The slab is Co64Si64, with its lowest 64 atoms held, in a cell of 1.56 nm² by 25 Å, with a dipole correction. Its k-mesh is 2×2 shifted for structures and 2×2 shifted for energies, which are extrapolated from a Gaussian smearing of 0.2 eV. Each energy had a search for lower electronic states. rev-vdW-DF2's also tested for a magnet, and the other methods have spin only where it found one. In a bond or a structure the slab's atoms are marked (s) and the layer's (l), and z is from the slab's highest atom under the layer alone. Atoms count as bonded within 1.22 times the sum of their covalent radii plus 0.1 Å, and hollows of different stacking aren't told apart. Wavenumbers are with the slab held still, so by the reduced mass the stretch of a bond to one of its atoms is too low, by up to about half where that atom is much the lighter. The layer is held still too, so the stretch of a heavy atom's bond to one of its light atoms can be several times too low. The layer's copies are spectators, and whatever the equation names is added to them. Every structure has that same count, which stay whole on the slab but are arranged anew, and its energy is taken against the layer alone, as its own search arranged it, which needn't be the lowest way. What is added can squeeze the spectators into the rest of a small cell, which can cost more than on a wide face at this coverage. Only a metal atom that is added, bare or in a complex, may bond to spectators, and not if one of its ligands is their like. Any other bond to one counts as another species, and so as another step. Whether such a layer would form, or last at a process's temperature, isn't tested here.", "the_layer_alone_in_rev-vdW-DF2": {"copies_by_their_bonds": {"C to 1 Co (×3); O to 1 Si (×2)": 1, "C to 1 Co (×2); O to 1 Si (×2)": 1, "C to 1 Co; C to 1 Co and 1 Si; O to 1 Si (×2)": 1, "O to 1 Co; O to 1 Si": 1}}, "known_errors": ["Against 9 binding energies of H, O and small molecules on Ru, Rh and Ir, derived from measurements, the mean absolute error was 0.33 eV (29% of the mean size) in rev-vdW-DF2, 0.49 (43%) in r²SCAN+rVV10, 0.33 (29%) in optB88-vdW and 0.29 (25%) in RPBE. In rev-vdW-DF2, all of them were too strong. RPBE's error is mostly that of NH₃ and two alkanes, which it binds too weakly or not at all. In rev-vdW-DF2, 7 differences between them of over 0.2 eV (0.61 on average) were 25% off, and 100% had the right sign. So rev-vdW-DF2 missed our pass mark (0.2 eV and 25%, with differences under 50% off and 85% right in sign). Trends between faces are barely tested. No measured case had a halogen, a precursor or a large ligand, or was on Mo or a compound.", "That check is of clean faces. Among spectators only two values were checked, water's binding among O on Ru and CO's barrier to burning among O on Rh (with 0.44 of a layer, against the measured 0.5), and the mean absolute error was 0.18 eV (20% of the mean size) in rev-vdW-DF2, 0.33 (37%) in r²SCAN+rVV10, 0.18 (21%) in optB88-vdW and 0.27 (30%) in RPBE. These are too few for a pass.", "A lower arrangement may exist. A fragment that is no step's reactant has seldom had such a start.", "Of 161 random states and tops on covered faces, a search twice as long from another seed found one lower by over 0.1 eV for 29 (18%), by 1.12 eV at most, and only a higher one for 25. It found one for 1 of the 2 that had none.", "In 14 random cases with no spin in the narrower cells, VASP's r²SCAN+rVV10 gave the saddles' heights over their two ends within 0.008 eV of this program's on average (1.0% of their mean size), and 0.04 eV at worst."], "search": "The learned potential PET-MAD relaxed 72 starts, and then 64 changes to the lowest. Some were set aside, as it bonded to a spectator (8 starts); it broke up (5 starts). Another learned potential relaxed the lowest again. DFT relaxed 4 of the proposed structures.", "reaction": "2 HI(g) + SiH4(g) → SiHI2* + 2.5 H2(g)", "its_energy_eV": {"covered": {"rev-vdW-DF2": -2.42, "r²SCAN+rVV10": -2.59, "optB88-vdW": -2.7, "RPBE": -1.03, "range": "1.67 eV, 76% of their mean size (0.28 eV without RPBE)", "signs": "agree"}, "clean": {"rev-vdW-DF2": -3.84, "r²SCAN+rVV10": -4.13, "optB88-vdW": -3.66, "RPBE": -2.48}}, "rise_from_the_clean_face_eV": {"rev-vdW-DF2": 1.42, "r²SCAN+rVV10": 1.53, "optB88-vdW": 0.96, "RPBE": 1.46, "range": "0.57 eV, 42% of their mean size (0.57 eV without RPBE)", "signs": "agree"}, "in_rev-vdW-DF2": {"bonded": "Si to 1 Co", "bonded_on_the_clean_face": "I to 1 Co and 1 Si; Si to 2 Co and 3 Si; H to 1 Co; I to 1 Co", "bonds_to_the_slab_Å": {"Si2–Co(s)": [2.21]}, "own_bonds_Å": {"I1–Si2": 2.54, "Si2–H3": 1.5, "Si2–I4": 2.6}, "bader_charge_e": -0.17, "bader_charges_e": {"I1": -0.5, "Si2": 1.43, "H3": -0.64, "I4": -0.45}, "work_function_eV": {"the_layer_alone": 3.63, "with_it": 4.08}, "wavenumbers_cm-1": "33 40 53 62 73 105 229 278 352 677 741 2133", "to_the_nearest_spectators_Å": ["I4–H(l) 2.89", "I4–H(l) 2.91", "I1–H(l) 3.39"], "structure_Å": "I1 0.00 0.00 3.94; Si2 1.28 1.07 2.02; H3 2.63 0.69 2.53; I4 1.28 3.50 2.93; Co(s) 0.84 0.83 -0.13; H(l) -1.43 4.35 2.41; H(l) 0.31 6.17 3.56; H(l) 2.74 -1.72 2.90"}, "notes": ["Some of the clean face's values are from a cell of another width."], "run_times": ["a search for a fragment's layers with the learned potential PET-MAD (268 atoms): 9,609 s on 16 vCPUs (AMD EPYC).", "anneals by molecular dynamics, and relaxations with a learned potential, and not DFT (184 atoms): 136 s on one shared H100.", "relaxations with a learned potential, and not DFT, 2 runs (184 to 188 atoms): 2 s each on one shared H100.", "rev-vdW-DF2 relaxation of a slab in our DFT code, 8 runs (184 to 188 atoms): 287 to 984 s each on 16 vCPUs (AMD EPYC, Intel Xeon).", "rev-vdW-DF2 single point on a slab in our DFT code, with a search for lower electronic states, 4 runs (184 to 188 atoms): 63 to 2,833 s each on 16 vCPUs (AMD EPYC).", "a search for a fragment's poses with the learned potential PET-MAD (132 atoms): 658 s on 16 vCPUs (AMD EPYC).", "a search for a fragment's poses among spectators with the learned potential PET-MAD (188 atoms): 1,853 s on 16 vCPUs (Intel Xeon).", "r²SCAN+rVV10 single point on a slab in our DFT code, with a search for lower electronic states, 2 runs (184 to 188 atoms): 225 to 441 s each on 16 vCPUs (AMD EPYC).", "optB88-vdW single point on a slab in our DFT code, with a search for lower electronic states, 2 runs (184 to 188 atoms): 78 to 88 s each on 16 vCPUs (AMD EPYC).", "RPBE single point on a slab in our DFT code, with a search for lower electronic states, 2 runs (184 to 188 atoms): 71 to 103 s each on 16 vCPUs (AMD EPYC, Intel Xeon).", "rev-vdW-DF2 force constants of an adsorbate by finite differences in our DFT code (188 atoms): 646 s on 16 vCPUs (AMD EPYC)."]}